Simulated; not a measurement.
{"formula": "CaY2Te3", "space_group": "Immm", "property": "electric field gradients and quadrupole couplings", "method": {"name": "r²SCAN+rVV10", "program": "dft", "known_error": "In our tests on 74 crystals, 83 quadrupole couplings of various elements lay typically 10% from the measured ones, and within 25% four times in five, though small ones can be far off."}, "notes": ["The gradients are for atoms at rest. Vzz is the tensor's principal value of largest size. A coupling is the size of eQVzz/h, for the isotope's tabulated quadrupole moment Q (Stone, IAEA, INDC(NDS)-0833, 2021). A site's number counts its element's sites in the structure's order.", "Spin–orbit coupling is left out, which can move the gradients at and beside Te. In our tests it moved some heavy elements' by next to nothing, and Bi's in Bi₂Se₃ by over half."], "caution": "Some of these results are doubtful; see the notes after them.", "structure": {"cell": {"a": 4.362, "b": 6.187, "c": 13.16}, "sites": [["Ca", "2a", 0, 0, 0], ["Y", "4i", 0, 0, 0.3357], ["Te", "2d", 0.5, 0, 0.5], ["Te", "4j", 0.5, 0, 0.1682]], "relaxed_in": "r²SCAN+rVV10", "starting_structure": "a calculated one from the Alexandria database"}, "values": {"sites": {"Ca": {"Vzz_1e21_V_per_m2": -0.4, "asymmetry": 0.2, "Vzz_axis": "along b (towards a neighbouring Te)", "isotope": "43Ca", "quadrupole_coupling_size_MHz": 0.395, "highest_NQR_line_MHz": 0.084}, "Y": {"Vzz_1e21_V_per_m2": 0.73, "asymmetry": 0.51}, "Te1": {"Vzz_1e21_V_per_m2": -4.22, "asymmetry": 0.23}, "Te2": {"Vzz_1e21_V_per_m2": 2.08, "asymmetry": 0.04}}}, "ground_state": {"method": "r²SCAN+rVV10", "program": "dft", "energy_above_hull_meV_per_atom": 35, "magnetic_order": "none"}, "notes_on_the_results": {"notes": ["At Y, Te1 and Te2, a coarser mesh of k-points may change the gradient by up to a quarter, or by 0.04 × 10²¹ V/m² where it is small.", "The remaining notes are on the crystal's structure and ground state.", "Another structure of this formula, one from OQMD in space group P-3m1, lies 16 meV per atom below the crystal."]}, "run_times": {"this_property": ["r²SCAN+rVV10 single point with electric field gradients, 2 runs (6 atoms): 9 s (1,125 k-points) and 23 s (2,560 k-points) on 16 vCPUs."]}}